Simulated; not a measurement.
{"material": "amorphous Si₆₀Sr₂₄Ca₁₆ oxide", "nominal_atomic_percent": {"Ca": 6.15, "O": 61.54, "Si": 23.08, "Sr": 9.23}, "how_its_cells_were_made": "The learned potential PET-MAD-S 1.6 cooled 6 melts of about 100 atoms (starting temperature 3600 to 4100 K) at 78 to 90 K/ps, with its pressure corrected to DFT's, to 45% of their starting temperature, and then to 300 K in a few ps. VASP, in r²SCAN+rVV10 without spin, then relaxed each glass's atoms and volume at 0 K. Springs kept the hot anions from pairing. So fast a quench leaves more disorder than a real glass has, and the composition may really crystallise or unmix.", "cells": 6, "density": {"method": "The volume that VASP's r²SCAN+rVV10 gave after the learned potential's quench.", "known_error": "It was 4% from the measured density (root mean square) in 45 oxide glasses and dense films.", "g_per_cm3": 3.11}, "thermal_conductivity": {"method": "Calculated by the harmonic theory of Allen and Feldman, in r²SCAN+rVV10 without spin, by our plane-wave PAW DFT code. That relaxed each cell's atoms again at its volume, to 0.003 eV/Å, and found its force constants by perturbation theory, at 500 eV and Γ. They were interpolated to 4×4×4 wavevectors, with the long-ranged forces of the Born charges. A mode's diffusivity sums its couplings to the others by the heat flux, and we gave that sum's delta function a Gaussian's standard deviation of 1.2 to 1.3 meV, which is four spacings of the lower half of the modes. The modes have Bose–Einstein statistics, and the structure is frozen at every temperature. Anharmonicity, the long free paths of sound waves, any electrons' heat and a film's interfaces are left out.", "known_error": "It usually reads low, and it failed its check on films. For about 55 bulk oxide glasses at room temperature, it gave a median 0.8 of the measured value, and 0.65 to 1.1 for eight in ten. About a quarter of those were measured as diffusivities, which we multiplied by our own heat capacities. For 19 oxide and nitride films the median was 0.8 too, but that range was 0.5 to 1.6, and it predicted the changes between one laboratory's films no better than assuming none. In–Zn and In–Ga–Zn oxides read 0.45 to 0.75, and no oxide of Hf or Zr could be checked. Other temperatures are nearly unchecked, and the cold values can be much lower still, as Si₃N₄'s was at 100 K.", "numerical_tests": "In tests on three to fourteen oxide cells each, other k-points, a higher cutoff or HSE06 moved the value at 300 K by under 2%. Twice the atoms moved Al₂O₃'s by 2%, and SiO₂'s by −1 ± 8%. VASP's force constants, with our own sum, agreed within 3% in two cells.", "cautions": ["Some of these results are doubtful; see the notes after them."], "at_300_k_w_per_m_k": 0.692, "its_standard_error_over_the_cells": 0.009, "by_cell_at_300_k_w_per_m_k": {"1": 0.706, "2": 0.662, "3": 0.679, "4": 0.685, "5": 0.725, "6": 0.695}, "thermal_diffusivity_at_300_k_mm2_per_s": 0.358, "by_temperature_w_per_m_k": {"100 K": 0.394, "150 K": 0.515, "200 K": 0.595, "250 K": 0.651, "300 K": 0.692, "400 K": 0.749, "500 K": 0.784, "600 K": 0.807}, "notes_on_the_results": {"cautions": ["In cells 3 and 5, some interpolated modes away from Γ are imaginary, and are left out."]}}, "minimum_thermal_conductivity": {"method": "Cahill and Pohl's formula, for comparison, with the speeds of sound from Voigt's averages of VASP's r²SCAN+rVV10 elastic constants. For those a learned potential proposed how the ions follow a strain.", "known_error": "For about 75 oxides and nitrides, the value at 300 K was a median 1.0 times the measured one, and 0.7 to 1.6 for eight in ten. Such cells' Young's moduli average about a fifth under the measured ones, so the speeds are probably a tenth low.", "longitudinal_and_transverse_speeds_km_per_s": [5.24, 2.93], "at_300_k_w_per_m_k": 0.93, "at_high_temperature_w_per_m_k": 1.0}, "thermodynamics": {"method": "Our harmonic sums over the same r²SCAN+rVV10 modes of our DFT code, at constant volume.", "known_error": "They weren't checked against measurements. They leave out anharmonicity, expansion, the glass transition and the configurational entropy.", "heat_capacity_j_per_g_k": {"100 K": 0.265, "150 K": 0.388, "200 K": 0.484, "250 K": 0.56, "300 K": 0.621, "400 K": 0.711, "500 K": 0.77, "600 K": 0.809}, "vibrational_entropy_at_300_k_j_per_k_and_mole_of_atoms": 17.9, "zero_point_energy_mev_per_atom": 87.2}, "vibrations": {"method": "Our sums over the same harmonic r²SCAN+rVV10 modes and Allen–Feldman diffusivities of our DFT code, with the cells pooled. A participation ratio is 1 where all atoms share a mode's energy equally.", "known_error": "They weren't checked against measurements. In four cells of various glasses, VASP's wavenumbers agreed within about 5 cm⁻¹ (root mean square). So small a cell describes the lowest band poorly, and overstates a localised mode's participation ratio.", "columns": ["per cent of the modes", "their mean diffusivity in mm²/s", "per cent of the conductivity at 300 K", "their mean participation ratio at Γ", "per cent of the infrared intensity at Γ, by the Born charges of every cell"], "by_wavenumber_per_cm": {"0 to 100": [8.9, 0.649, 23.8, 0.25, 0.9], "100 to 200": [17.1, 0.478, 32.8, 0.36, 3.8], "200 to 300": [14.3, 0.33, 17.5, 0.4, 5.6], "300 to 400": [12.0, 0.248, 9.9, 0.39, 5.7], "400 to 500": [12.0, 0.259, 8.9, 0.4, 11.3], "500 to 600": [5.8, 0.181, 2.7, 0.35, 4.1], "600 to 700": [4.0, 0.139, 1.1, 0.26, 2.6], "700 to 800": [4.6, 0.126, 0.9, 0.19, 3.9], "800 to 900": [2.5, 0.044, 0.1, 0.07, 7.2], "900 to 1000": [6.7, 0.123, 0.7, 0.14, 24.7], "1000 to 1100": [9.1, 0.199, 1.3, 0.2, 22.8], "1100 to 1200": [3.0, 0.232, 0.4, 0.11, 7.1], "1200 to 1300": [0.1, 0.037, 0.0, 0.02, 0.2]}}, "dielectric_response": {"method": "Perturbation theory in r²SCAN+rVV10 by our DFT code, on a shifted 2×2×2 mesh, with the ions' part from the harmonic modes at Γ. One soft mode can dominate that part in a cell, so these are medians over every cell.", "known_error": "These weren't themselves checked against measurements. In 356 oxide cells both constants were a median 2% above those of a method in VASP, whose static constant erred by about 25% against measured oxides. That one was 1.6 to 1.8 times too high for five of nine films with much La or Zr, and only 0.4 to 0.6 of the four highest measured constants, those of Nb₂O₅, SrTa₂O₆, LaLuO₃ and a bismuth borate.", "electronic_dielectric_constant": 2.59, "static_dielectric_constant": 7.73, "mean_born_charges_e": {"Ca": 2.34, "O": -1.75, "Si": 3.07, "Sr": 2.43}}, "run_times": ["r²SCAN+rVV10 relaxation, perturbation theory with a field and Allen–Feldman sums in our DFT code, 6 runs (99 to 101 atoms): 417 to 590 s each on 16 vCPUs (AMD EPYC)."]}